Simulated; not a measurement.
{"reaction": "PF3 + H2O → PF2(OH) + HF", "what": "Exchange of F in phosphorus trifluoride with H2O, in the gas", "ligands": {"OH": "hydroxo"}, "about": "Each species is calculated as one uncharged molecule in vacuum, in its lowest form found, whatever its form in a real solid, liquid or vapour. Molecules are chosen to fill series, and some have never been made.", "series": ["Exchange of F in MF3 with H2O, in the gas", "Exchange of X in PX3 with H2O, in the gas"], "method": {"program": "The DFT code, in Gaussian basis sets, with all electrons and scalar relativity (X2C).", "structures": "Shapes, conformers and spins were searched with the learned potential OrbMol-v2. The lowest few of each spin were then relaxed in PBE0-D3(BJ), which also gave the harmonic vibrations. That used x2c-TZVPPall on C and H, and the energies' basis on other atoms.", "energies": "Single points on those structures, each with a search for lower electronic states, in x2c-TZVPPall (quadruple zeta from K on) with added diffuse functions, and with no counterpoise correction. Open shells are unrestricted, and so is a singlet where that lowers it. Each species has the spin that is lowest in ωB97M-V, which is the main method. ωB97M(2) is a double hybrid.", "CCSD(T)": "On restricted Hartree–Fock orbitals, in x2c-TZVPPall, plus MP2's change on going to x2c-QZVPPall with added diffuse functions. Hf to Hg instead have cc-pwCVTZ-PP and cc-pwCVQZ-PP, with core potentials. The valence is correlated, with any shells just under it, and the rest is frozen. It isn't extrapolated to a complete basis.", "thermal_terms": "An ideal gas at 1 bar, of rigid rotors with PBE0-D3(BJ)'s unscaled harmonic vibrations. The entropy of modes under about 100 cm⁻¹ is damped by Grimme's formula. Only one conformer counts, so entropies and free energies of floppy molecules are rough. All the methods share these terms, and the spin–orbit shift.", "charges_and_bond_orders": "Intrinsic charges and spin populations come from the DFT code's own form of intrinsic atomic orbitals, and bond orders are Wiberg–Mayer indices in similar orbitals.", "spin_orbit_coupling": "Only degenerate radicals' first-order lowering is counted, from their PBE0 orbitals, or for a free atom from the DFT code's built-in PBE atom."}, "check_against_measurements": "This reaction counts as unchecked, as the check had too few cases like it. On 30 measured exchange enthalpies (nearly all the mean, per ligand, of replacing all of a centre's halides, methyls or hydrides with HF or water), ωB97M-V is off by a mean of 5 kJ/mol (11%), and passes the marks that were set beforehand.", "check_of_the_search": "Of 139 random reactions that were searched again, with 2.5 times the effort and other random starts, 0 of 263 species and 2 of 32 saddles came out over 4 kJ/mol lower. The largest fall in a barrier was 41 kJ/mol (13%). The reaction enthalpies moved by a mean of 0.1 kJ/mol (0.04%). That leaves out 1 whose repeat hadn't ended.", "products_less_reactants": {"enthalpy_at_298_K_kJ_per_mol": {"ωB97M-V": 18.8, "PBE0-D3(BJ)": 15.7, "r²SCAN-D4": 20.5, "ωB97M(2)": 18.3, "CCSD(T)": 18.0}, "agreement": "The 5 values agree on its sign. They span 5 kJ/mol, or 25% of ωB97M-V's.", "its_parts_kJ_per_mol": {"ωB97M-V electronic energy": 20.4, "spin–orbit shift": 0.0, "PBE0-D3(BJ) zero-point energy": -1.5, "heating to 298 K": -0.1}, "PBE0-D3(BJ)_entropy_at_298_K_J_per_mol_K": 0, "ωB97M-V_Gibbs_energy_at_1_bar_kJ_per_mol": {"298 K": 19, "500 K": 18, "700 K": 18}, "D3(BJ)_dispersion's_part_of_PBE0's_value_kJ_per_mol": -1.2}, "barrier": {"path": "One step, in the reactant's spin, in which one molecule of the co-reactant binds to the centre, and passes a hydrogen to the leaving ligand's donor atom. No other mechanism was searched, and one may be faster. Any complex of the two reactants isn't calculated here. Where a Lewis acid meets a base such as NH3 or H2O, the barrier from their complex can be higher by 100 kJ/mol or more.", "search": "It's the lowest found in 16 tries with the learned potential OrbMol-v2, refined in PBE0-D3(BJ). It was followed downhill to both sides in PBE0-D3(BJ) too.", "check_against_measurements": "This kind of step is unchecked, as the check had no such case. A check on 9 measured activation energies (of β-hydride elimination from alkyls of B, Al and Ga, and of the decay of SiH4, Si2H6 and GeH4) missed its marks, as only 5 gave a saddle in PBE0. With ωB97M-V added for such saddles, 9 of the same cases give one, and ωB97M-V is off by a mean of 10 kJ/mol (6.3%), and most on Si2H6, whose saddle lies under its products. Its changes between like molecules are 83% off, and too few are clear for a verdict.", "from_the_separate_reactants_to_the_saddle_without_tunnelling": {"enthalpy_at_298_K_kJ_per_mol": {"ωB97M-V": 131.8, "PBE0-D3(BJ)": 127.4, "r²SCAN-D4": 121.8, "ωB97M(2)": 139.1, "CCSD(T)": 147.7}, "agreement": "The 5 values agree on its sign. They span 26 kJ/mol, or 20% of ωB97M-V's.", "its_parts_kJ_per_mol": {"ωB97M-V electronic energy": 132.9, "spin–orbit shift": 0.0, "PBE0-D3(BJ) zero-point energy": 5.1, "heating to 298 K": -6.1}, "PBE0-D3(BJ)_entropy_at_298_K_J_per_mol_K": -144, "ωB97M-V_Gibbs_energy_at_1_bar_kJ_per_mol": {"298 K": 175, "500 K": 204, "700 K": 233}, "D3(BJ)_dispersion's_part_of_PBE0's_value_kJ_per_mol": -4.7}, "saddle_in_PBE0-D3(BJ)": {"imaginary_wavenumber_cm⁻¹": 430, "breaking": [{"bond": "O–H", "length_Å": 1.042, "order": 0.59}, {"bond": "P–F", "length_Å": 1.948, "order": 0.37}], "forming": [{"bond": "F–H", "length_Å": 1.403, "order": 0.2}, {"bond": "P–O", "length_Å": 1.848, "order": 0.55}], "moving_hydrogen's_intrinsic_charge_e": 0.44, "centre's_intrinsic_charge_e": 1.46, "atoms_Å": "P 0.000 0.000 0.000; F 0.827 -0.559 -1.287; F 1.337 0.224 0.811; F -0.848 -0.110 1.750; O -0.266 -1.774 0.448; H -0.591 -1.438 1.380; H 0.551 -2.290 0.450"}}, "rates": {"method": "Transition-state theory for this one path, with no tunnelling or recrossing, for a free precursor molecule in 100 Pa of the co-reactant. It's capped where the step or its reverse would outrun the collisions of hard spheres 5 Å across. Where the two bind by over about 90 kJ/mol, most of the precursor can be held as their complex, and reacts more slowly than this. It's the forward rate alone, in the high-pressure limit, so a small molecule at a reactor's pressure can be far slower, and a surface far faster. The rates aren't checked against measurements, and an error of 10 kJ/mol changes one 8-fold at 300 °C. The methods share their entropies, whose error can be tenfold too, and isn't in the spread.", "200 °C": {"log10_of_the_rate_per_s": {"ωB97M-V": -12.1, "PBE0-D3(BJ)": -11.6, "r²SCAN-D4": -11.0, "ωB97M(2)": -12.9, "CCSD(T)": -13.9}, "spread_across_methods_in_powers_of_ten": 2.9, "in_ωB97M-V": {"set_by": "the saddle", "ΔH_kJ_per_mol": 131, "log10_of_the_prefactor_of_exp(−ΔH/RT)_per_s": 2.4}}, "300 °C": {"log10_of_the_rate_per_s": {"ωB97M-V": -9.5, "PBE0-D3(BJ)": -9.1, "r²SCAN-D4": -8.6, "ωB97M(2)": -10.2, "CCSD(T)": -10.9}, "spread_across_methods_in_powers_of_ten": 2.4, "in_ωB97M-V": {"set_by": "the saddle", "ΔH_kJ_per_mol": 132, "log10_of_the_prefactor_of_exp(−ΔH/RT)_per_s": 2.5}}, "400 °C": {"log10_of_the_rate_per_s": {"ωB97M-V": -7.6, "PBE0-D3(BJ)": -7.3, "r²SCAN-D4": -6.9, "ωB97M(2)": -8.2, "CCSD(T)": -8.9}, "spread_across_methods_in_powers_of_ten": 2.0, "in_ωB97M-V": {"set_by": "the saddle", "ΔH_kJ_per_mol": 132, "log10_of_the_prefactor_of_exp(−ΔH/RT)_per_s": 2.6}}}, "species": [{"species": "PF3", "name": "phosphorus trifluoride", "formula": "F3P", "spin": "singlet", "starts_relaxed": {"by the learned potential": 16, "by DFT, until clearly higher": 3}, "in_PBE0-D3(BJ)": {"bonds_to_the_centre": [{"ligand": "F", "count": 3, "distances_Å": {"P–F": 1.573}, "bond_order": 0.74, "relaxed_force_constant_N_per_m": 513, "ligand's_intrinsic_charge_e": -0.5}], "angles_degrees": {"F–P–F": [98]}, "centre's_charge_e": {"intrinsic": 1.51, "Bader": 2.43}, "dipole_moment_D": 0.98, "highest_filled_level_eV": -9.26, "orbital_gap_eV": 8.78, "zero_point_energy_kJ_per_mol": 22.5, "entropy_at_298_K_J_per_mol_K": 273, "strongest_harmonic_infrared_bands_[cm⁻¹,km/mol]": [[340, 9], [478, 25], [857, 383], [889, 134]], "atoms_Å": "P 0.000 0.000 0.000; F 1.329 -0.703 -0.460; F 0.592 1.440 0.221; F 0.025 -0.468 1.501"}}, {"species": "H2O", "name": "water", "formula": "H2O", "smiles": "O", "spin": "singlet"}, {"species": "PF2(OH)", "name": "difluoro(hydroxy)phosphine", "formula": "HF2OP", "spin": "singlet", "starts_relaxed": {"by the learned potential": 24, "by DFT, until clearly higher": 3}, "in_PBE0-D3(BJ)": {"bonds_to_the_centre": [{"ligand": "F", "count": 2, "distances_Å": {"P–F": 1.591}, "bond_order": 0.7, "relaxed_force_constant_N_per_m": 463, "ligand's_intrinsic_charge_e": -0.52}, {"ligand": "OH", "count": 1, "distances_Å": {"P–O": 1.597}, "bond_order": 0.93, "relaxed_force_constant_N_per_m": 504, "ligand's_intrinsic_charge_e": -0.4}], "angles_degrees": {"F–P–F": [95], "F–P–O": [100]}, "centre's_charge_e": {"intrinsic": 1.44, "Bader": 2.4}, "dipole_moment_D": 1.14, "highest_filled_level_eV": -8.78, "orbital_gap_eV": 8.39, "zero_point_energy_kJ_per_mol": 52.9, "entropy_at_298_K_J_per_mol_K": 289, "strongest_harmonic_infrared_bands_[cm⁻¹,km/mol]": [[436, 85], [809, 200], [825, 91], [889, 270], [3810, 75]], "atoms_Å": "P 0.000 0.000 0.000; F -0.749 -1.379 -0.262; F -0.963 0.870 -0.921; O 1.255 -0.166 -0.973; H 1.060 -0.449 -1.875"}}, {"species": "HF", "name": "hydrogen fluoride", "formula": "HF", "smiles": "F", "spin": "singlet"}], "run_times": ["search over shapes, conformers and spins, with the learned potential OrbMol-v2, 4 runs (2 to 5 atoms): 10 to 17 s each on 4 vCPUs (AMD EPYC).", "PBE0-D3(BJ) relaxations and vibrations, in the DFT code, 4 runs (2 to 5 atoms): 4 to 52 s each on 4 vCPUs (AMD EPYC).", "single points in four functionals, with PBE0's charges and bond orders, in the DFT code, 5 runs (2 to 7 atoms): 9 to 45 s each on 4 vCPUs (AMD EPYC).", "CCSD(T) in a triple-zeta basis, and MP2 in a quadruple-zeta one, in the DFT code, 4 runs (2 to 5 atoms): 3 to 21 s each on 4 vCPUs (AMD EPYC).", "search for the saddle point, with the learned potential OrbMol-v2 (7 atoms): 61 s on 4 vCPUs (AMD EPYC).", "PBE0-D3(BJ) saddle search and vibrations, in the DFT code (7 atoms): 127 s on 4 vCPUs (AMD EPYC).", "CCSD(T) in a triple-zeta basis, and MP2 in a quadruple-zeta one, in the DFT code (7 atoms): 24 s on 8 vCPUs (AMD EPYC)."]}